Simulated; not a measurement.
{"material": "amorphous SiO₂/largely crystalline HfO₂ with an oxide layer of 50% Be and 50% In", "family": "dipole layers between amorphous silica and largely crystalline hafnia", "design": {"dopant": "Be", "codopant": "In", "share": 50}, "added_cations_1e14_per_cm2": {"Be": 3.63, "In": 3.63}, "method": "Learned potentials made this structure. NEP89 quenched the two films, and PET-MAD relaxed them, and then, with every mass set to 25 u, melted the middle of the stack at 5000 K, held it at 3200 K for 4.5 ps, cooled it to 1400 K in 9 ps and then to 100 K, and relaxed it. r²SCAN at 500 eV (PAW, Γ point, dipole correction) then relaxed it for up to 12 steps, towards 0.12 eV/Å. Atoms tagged 0 stayed where the potentials put them, and those tagged 2 moved as one body. The undoped stacks' and crystalline oxides' values were calculated beforehand in the DFT code, with the same PAW files. A threshold shift is the vacuum step of a blank, which is the same stack with a layer of HfO₂, less this stack's.", "check_against_measurements": "This method missed its check: for six elements, differences between mean shifts were 0.32 V off, where 0.25 was allowed and predicting no change gives 0.44. That supports a large change's direction, and not its size. The other quantities are unchecked. No measured shift was compared for Be. No measured shift was compared for In.", "limits": "There is no silicon channel, gate metal or fixed charge, and the layer was put at the interface by hand. The potentials have no explicit long-range electrostatics. PET-MAD's energies favour large dipoles more than r²SCAN's do, so it probably exaggerates differences between layers. The slab's free faces can set its gap. The melt's height is fixed by an assumed volume for each oxide, which the added thickness mostly repeats.", "note": "This is one small glass. Its step scatters from glass to glass by 0.6 to 1.2 V, depending on the layer, so only the mean of many is a prediction. A state's shares are as the DFT code divides it among the atoms, and another division would give other shares.", "zero_of_the_shifts": "The blank only adds HfO₂ to HfO₂, which should shift nothing, yet its vacuum step lies 0.26 ± 0.05 V from that of the stack with no layer, for an unknown cause. So the zero of these shifts is unsure by about that much, and those from the blank were mostly more negative than the measured ones. This layer's mean shift is negative from the blank and positive from the stack with no layer, so the calculation doesn't show which way it moves a threshold.", "threshold_shift_of_all_cells_V": {"mean": -0.078, "standard_error": 0.077, "cells": 125, "mean_from_the_stack_with_no_layer": 0.182}, "r2SCAN": {"vacuum_step_hafnia_less_silica_eV": -1.776, "slab_gap_eV": 3.334, "highest_filled_state_shares": {"O": 0.95, "Si": 0.0, "Hf": 0.04, "Be": 0.0, "In": 0.01}, "lowest_empty_state_shares": {"O": 0.54, "Si": 0.02, "Hf": 0.07, "Be": 0.01, "In": 0.36}, "threshold_shift_V": -0.168, "largest_force_left_eV_per_angstrom": 0.112, "dopants": {"Be": {"effective_coordination_number": 3.43, "oxygen_bond_angstrom": 1.601, "share_of_its_oxygens_on_Si": 0.23, "share_of_its_oxygens_on_Hf": 0.77}, "In": {"effective_coordination_number": 5.04, "oxygen_bond_angstrom": 2.142, "share_of_its_oxygens_on_Si": 0.33, "share_of_its_oxygens_on_Hf": 0.83}}, "Si_O_Si_bridges": 44, "oxygens_on_one_Si": 8, "O_O_bonds": 0}, "structure_from_the_learned_potentials": {"cell_angstrom": [10.5, 10.5, 29.0], "elements": "O O O O O Si Si O Si Si Si Si O O O O O O Si O O O Si O Si Si O Si Si O O O O O O Si O O O O Si O O O O Si Si Si O O O Si Si Si O O O O O O O Si O O O Si O O Si Si O O Hf Hf O Hf Hf O Hf O O O O O Hf O O O O Hf O O Hf Hf Hf Hf Hf O Hf O O Hf Hf O O O O O O O O Hf O O Hf O Hf O O O O O Hf O O Hf O O O O O Hf O O O O Hf O Hf O O O Hf O Be O O O O O In O O O In O Be In Be In Be O", "tags": "111000101010110100111100010011000101110011101011010100111101110001110000212121122211121111122121111122212111222222222221211111122122211121121222111111111111111111", "positions_angstrom": [[7.361, 0.804, 10.238], [1.088, 7.987, 9.722], [10.065, 8.962, 13.006], [3.056, 2.138, 5.62], [9.836, 2.84, 7.913], [6.588, 8.017, 8.87], [9.229, 8.38, 11.765], [6.633, 6.939, 7.665], [2.674, 8.217, 9.604], [5.746, 5.693, 7.177], [7.087, 4.105, 13.072], [9.728, 3.36, 6.358], [9.256, 9.637, 10.753], [3.278, 9.917, 15.97], [7.892, 8.933, 8.715], [2.77, 0.895, 11.3], [4.562, 0.267, 6.787], [6.863, 2.815, 7.853], [6.658, 6.959, 11.854], [1.679, 3.167, 11.878], [7.461, 2.874, 12.063], [6.453, 7.221, 10.267], [1.737, 2.535, 6.454], [1.404, 1.349, 7.53], [3.181, 6.99, 7.033], [0.552, 6.53, 10.209], [0.522, 5.616, 8.862], [4.098, 9.515, 7.654], [10.239, 10.429, 13.736], [6.24, 1.221, 15.493], [2.936, 9.624, 8.806], [5.341, 8.984, 8.543], [10.031, 4.957, 6.484], [0.42, 0.963, 12.654], [1.696, 6.51, 6.632], [1.322, 1.648, 11.476], [3.195, 7.948, 11.096], [3.18, 8.432, 13.815], [3.284, 7.019, 8.668], [5.412, 4.876, 8.539], [4.015, 0.602, 12.309], [0.55, 1.634, 10.044], [7.246, 5.502, 12.256], [1.871, 3.975, 7.222], [3.752, 3.508, 15.361], [6.883, 3.196, 6.258], [1.685, 4.685, 12.443], [4.252, 4.716, 14.353], [3.531, 8.483, 6.531], [3.085, 4.976, 13.236], [0.426, 2.668, 5.498], [4.032, 8.244, 12.429], [5.512, 3.273, 8.653], [0.095, 1.511, 8.485], [9.716, 6.984, 11.042], [7.744, 8.054, 12.345], [1.531, 5.722, 11.208], [0.403, 4.873, 13.389], [6.562, 4.777, 6.129], [5.354, 1.482, 12.176], [8.927, 0.563, 14.47], [8.446, 10.251, 9.512], [9.449, 0.382, 8.388], [4.343, 6.039, 6.453], [8.344, 2.953, 5.65], [6.528, 1.909, 11.14], [5.644, 2.838, 10.159], [5.571, 4.064, 13.634], [0.892, 5.282, 7.324], [4.426, 1.811, 6.411], [4.299, 2.592, 7.834], [5.72, 2.302, 5.563], [7.457, 1.741, 23.072], [0.306, 2.252, 19.527], [2.204, 0.598, 23.491], [0.247, 8.241, 19.242], [3.956, 1.748, 23.072], [5.869, 9.323, 19.932], [2.066, 10.495, 17.795], [2.201, 5.851, 23.5], [0.453, 3.001, 21.493], [9.204, 8.291, 23.441], [9.13, 8.82, 15.717], [3.999, 0.009, 18.526], [2.53, 3.716, 17.104], [5.708, 0.598, 23.495], [8.099, 4.004, 14.376], [3.39, 7.87, 17.603], [3.459, 5.379, 17.848], [7.41, 2.731, 19.393], [8.963, 1.509, 19.811], [0.451, 5.527, 21.685], [3.951, 7.001, 23.069], [10.047, 4.673, 15.145], [9.204, 9.659, 21.963], [10.062, 5.21, 18.162], [7.275, 7.852, 19.267], [5.346, 6.906, 19.376], [7.602, 10.155, 15.952], [9.22, 4.112, 19.7], [9.201, 5.849, 23.502], [0.453, 1.744, 23.072], [5.705, 9.662, 21.966], [2.137, 1.444, 19.679], [5.703, 5.854, 23.499], [0.762, 8.901, 17.36], [1.11, 3.832, 18.614], [4.212, 3.08, 18.191], [7.456, 0.276, 21.674], [5.703, 3.04, 23.446], [9.204, 3.036, 23.455], [2.203, 9.665, 21.963], [2.2, 8.292, 23.435], [0.453, 8.253, 21.482], [7.454, 6.998, 23.072], [0.453, 0.28, 21.677], [9.203, 4.408, 21.98], [7.463, 2.999, 21.493], [5.7, 8.294, 23.441], [7.292, 8.889, 17.627], [3.954, 8.253, 21.483], [6.777, 3.569, 17.625], [5.439, 5.068, 18.257], [1.163, 6.497, 18.598], [9.533, 3.524, 16.751], [4.153, 1.754, 19.601], [9.199, 6.865, 19.127], [7.458, 8.248, 21.485], [3.953, 5.526, 21.686], [5.941, 4.248, 19.95], [3.957, 0.279, 21.679], [5.704, 4.414, 21.977], [2.205, 3.039, 23.447], [7.0, 6.229, 17.724], [6.041, 1.456, 19.833], [9.123, 9.426, 19.669], [0.452, 7.0, 23.069], [4.626, 5.982, 15.282], [4.141, 8.57, 19.367], [9.202, 0.593, 23.493], [2.1, 9.179, 19.747], [7.456, 5.525, 21.685], [2.201, 4.412, 21.976], [3.955, 3.001, 21.49], [2.541, 9.882, 14.539], [0.899, 9.983, 14.863], [1.227, 4.898, 16.162], [9.418, 6.14, 16.271], [8.127, 0.908, 17.446], [3.325, 0.678, 13.785], [7.713, 7.286, 16.138], [4.699, 9.662, 12.077], [2.364, 1.712, 16.741], [5.226, 7.153, 12.6], [4.188, 1.389, 15.592], [0.174, 0.683, 18.253], [9.111, 0.362, 18.695], [7.743, 2.625, 16.083], [2.554, 6.59, 17.904], [4.305, 8.017, 15.657], [0.093, 9.114, 15.99], [6.287, 8.591, 15.269]]}, "structure_after_r2SCAN": {"cell_angstrom": [10.5, 10.5, 29.0], "elements": "O O O O O Si Si O Si Si Si Si O O O O O O Si O O O Si O Si Si O Si Si O O O O O O Si O O O O Si O O O O Si Si Si O O O Si Si Si O O O O O O O Si O O O Si O O Si Si O O Hf Hf O Hf Hf O Hf O O O O O Hf O O O O Hf O O Hf Hf Hf Hf Hf O Hf O O Hf Hf O O O O O O O O Hf O O Hf O Hf O O O O O Hf O O Hf O O O O O Hf O O O O Hf O Hf O O O Hf O Be O O O O O In O O O In O Be In Be In Be O", "tags": "111000101010110100111100010011000101110011101011010100111101110001110000212121122211121111122121111122212111222222222221211111122122211121121222111111111111111111", "positions_angstrom": [[7.373, 0.751, 10.168], [1.137, 7.98, 9.761], [10.242, 8.988, 12.937], [3.056, 2.138, 5.62], [9.836, 2.84, 7.913], [6.588, 8.017, 8.87], [9.359, 8.367, 11.752], [6.633, 6.939, 7.665], [2.711, 8.22, 9.604], [5.746, 5.693, 7.177], [7.352, 4.026, 12.922], [9.728, 3.36, 6.358], [9.311, 9.6, 10.718], [3.625, 9.632, 15.836], [7.892, 8.933, 8.715], [2.924, 0.719, 11.238], [4.562, 0.267, 6.787], [6.863, 2.815, 7.853], [6.835, 6.9, 11.82], [2.013, 3.07, 11.65], [7.657, 2.807, 11.881], [6.551, 7.209, 10.258], [1.737, 2.535, 6.454], [1.404, 1.349, 7.53], [3.181, 6.99, 7.033], [0.657, 6.493, 10.22], [0.522, 5.616, 8.862], [4.098, 9.515, 7.654], [10.518, 10.399, 13.729], [6.579, 0.877, 15.375], [2.936, 9.624, 8.806], [5.341, 8.984, 8.543], [10.031, 4.957, 6.484], [0.659, 0.97, 12.656], [1.696, 6.51, 6.632], [1.52, 1.563, 11.391], [3.312, 7.916, 11.049], [3.372, 8.255, 13.726], [3.284, 7.019, 8.668], [5.412, 4.876, 8.539], [4.188, 0.467, 12.242], [0.621, 1.563, 10.032], [7.483, 5.453, 12.152], [1.871, 3.975, 7.222], [4.045, 3.23, 15.119], [6.883, 3.196, 6.258], [1.961, 4.563, 12.263], [4.507, 4.499, 14.18], [3.531, 8.483, 6.531], [3.34, 4.847, 13.085], [0.426, 2.668, 5.498], [4.215, 8.132, 12.344], [5.512, 3.273, 8.653], [0.095, 1.511, 8.485], [9.86, 6.938, 11.111], [7.885, 8.014, 12.348], [1.734, 5.67, 11.103], [0.65, 4.652, 13.172], [6.562, 4.777, 6.129], [5.494, 1.4, 12.145], [9.245, 0.54, 14.551], [8.475, 10.22, 9.499], [9.449, 0.382, 8.388], [4.343, 6.039, 6.453], [8.344, 2.953, 5.65], [6.603, 1.878, 11.069], [5.655, 2.814, 10.155], [5.832, 3.929, 13.432], [0.892, 5.282, 7.324], [4.426, 1.811, 6.411], [4.299, 2.592, 7.834], [5.72, 2.302, 5.563], [7.875, 1.296, 22.842], [0.704, 1.873, 19.291], [2.622, 0.153, 23.261], [0.666, 7.838, 19.035], [4.374, 1.303, 22.842], [6.279, 8.888, 19.714], [2.444, 10.137, 17.611], [2.619, 5.406, 23.269], [0.871, 2.556, 21.263], [9.622, 7.846, 23.211], [9.439, 8.617, 15.559], [4.401, -0.385, 18.332], [2.878, 3.388, 16.893], [6.126, 0.152, 23.265], [8.382, 3.876, 14.198], [3.747, 7.488, 17.404], [3.854, 4.972, 17.711], [7.83, 2.229, 19.12], [9.409, 1.091, 19.719], [0.869, 5.082, 21.455], [4.369, 6.556, 22.839], [10.402, 4.441, 14.956], [9.622, 9.214, 21.733], [10.417, 4.848, 17.968], [7.665, 7.393, 19.105], [5.754, 6.485, 19.124], [7.871, 9.845, 15.962], [9.606, 3.674, 19.455], [9.619, 5.404, 23.272], [0.871, 1.299, 22.842], [6.123, 9.217, 21.736], [2.536, 1.063, 19.453], [6.121, 5.408, 23.269], [1.136, 8.539, 17.156], [1.482, 3.486, 18.401], [4.64, 2.636, 17.854], [7.874, -0.169, 21.444], [6.121, 2.595, 23.216], [9.622, 2.591, 23.225], [2.621, 9.22, 21.733], [2.618, 7.847, 23.205], [0.871, 7.808, 21.252], [7.872, 6.553, 22.841], [0.871, -0.166, 21.447], [9.621, 3.963, 21.75], [7.881, 2.554, 21.263], [6.118, 7.849, 23.211], [7.674, 8.5, 17.505], [4.372, 7.808, 21.253], [7.197, 3.151, 17.36], [5.873, 4.634, 18.01], [1.547, 6.114, 18.362], [9.92, 3.223, 16.502], [4.565, 1.383, 19.35], [9.606, 6.47, 18.99], [7.876, 7.803, 21.255], [4.371, 5.081, 21.456], [6.334, 3.792, 19.697], [4.375, -0.166, 21.449], [6.122, 3.969, 21.747], [2.623, 2.594, 23.217], [7.475, 5.801, 17.527], [6.424, 1.024, 19.646], [9.557, 9.033, 19.473], [0.87, 6.555, 22.839], [4.905, 5.716, 15.157], [4.544, 8.165, 19.145], [9.62, 0.148, 23.263], [2.506, 8.785, 19.54], [7.874, 5.08, 21.455], [2.619, 3.967, 21.746], [4.373, 2.556, 21.26], [2.813, 9.685, 14.455], [1.186, 9.838, 14.783], [1.609, 4.593, 15.932], [9.843, 5.916, 16.093], [8.426, 0.624, 17.45], [3.539, 0.499, 13.727], [8.082, 6.972, 15.959], [4.916, 9.543, 12.006], [2.692, 1.388, 16.586], [5.387, 7.026, 12.546], [4.551, 1.132, 15.5], [0.526, 0.326, 18.014], [9.52, -0.031, 18.593], [8.193, 2.265, 15.778], [2.945, 6.189, 17.684], [4.618, 7.744, 15.47], [0.409, 8.872, 15.844], [6.618, 8.284, 15.165]]}, "run_times": ["melt and quench of 2 cells with the learned potential PET-MAD, 64 runs (162 atoms): 2,107 to 5,176 s each on 4 vCPUs (AMD EPYC, Intel Xeon).", "r²SCAN relaxation, 128 runs (162 atoms): 114 to 849 s each on 16 vCPUs (AMD EPYC, Intel Xeon).", "HSE06 single point, 4 runs (162 atoms): 663 to 802 s each on 16 vCPUs (Intel Xeon)."]}